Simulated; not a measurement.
{"formula": "BaCaZnBi2", "space_group": "Cmc2_1", "property": "dielectric response", "method": {"name": "r²SCAN perturbation theory for the field, and r²SCAN+rVV10 finite displacements for the vibrations, at 0 K", "program": "dft", "known_error": "In our tests against measurements, in r²SCAN, electronic permittivities of main-group and closed-shell compounds were typically 4% too high (65 crystals), and static ones from 20 to 40 were 16% off (20, mostly measured at room temperature)."}, "notes": ["The indices and the reflectance, at normal incidence, hold well below the gap and above the vibrations, and the polarisability is by Clausius and Mossotti's relation. A single permittivity is a mean over directions, and the single index and the reflectance follow from the mean electronic permittivity. The principal indices are listed lowest first, and the birefringence is their spread.", "Tensors have x along a and y in the plane of a and b, and a Born tensor is that of the atom at its site's listed position, with a row for each direction of the field. An element's sites are numbered in the structure's order.", "The listed frequencies are harmonic, at Γ and transverse, with each degenerate set given once. Stability away from Γ wasn't calculated.", "The static permittivity is for a cell that keeps its shape, so it leaves out any part from a piezoelectric strain.", "The remaining notes are on the crystal's structure and ground state.", "Without spin–orbit coupling, the gap in r²SCAN+rVV10 of a compound of Pb, Bi or Po can be far wider than the real one, as it is in PbTe and Bi₂Te₃.", "With spin–orbit coupling a gap in r²SCAN+rVV10 is usually too narrow, so it needn't be nearer the real one than the gap without."], "caution": "Some of these results are doubtful; see the notes after them.", "values": {"static_permittivity": 21.4, "electronic_permittivity": 14.0, "ionic_permittivity": 7.43, "refractive_index": 3.74, "principal_refractive_indices": [3.673, 3.752, 3.788], "birefringence": 0.116, "reflectance_below_the_gap": 0.334, "electronic_polarisability_Å3_per_formula_unit": 31.7, "static_permittivity_tensor": [[19.9, 0, 0], [0, 21.8, 0], [0, 0, 22.5]], "electronic_permittivity_tensor": [[14.1, 0, 0], [0, 13.5, 0], [0, 0, 14.3]], "born_charges_e": [{"site": "Ba", "mean": 2.79, "tensor": [[2.28, 0, 0], [0, 3.96, 0.28], [0, 0.57, 2.14]]}, {"site": "Ca", "mean": 1.98, "tensor": [[2.41, 0, 0], [0, 1.42, 0.32], [0, 0.04, 2.1]]}, {"site": "Zn", "mean": 1.73, "tensor": [[2.19, 0, 0], [0, 1.35, 0.24], [0, -0.16, 1.64]]}, {"site": "Bi1", "mean": -3.25, "tensor": [[-3.51, 0, 0], [0, -3.44, 0.19], [0, -0.13, -2.79]]}, {"site": "Bi2", "mean": -3.25, "tensor": [[-3.37, 0, 0], [0, -3.28, -0.24], [0, -0.15, -3.1]]}], "infrared_active_frequencies_cm-1": [44, 46, 48, 63, 64, 68, 75, 80, 83, 89, 92, 98, 105, 107, 123, 136, 141, 154, 166, 166, 179, 220], "permittivity_that_each_adds": [0.54, 0.07, 0.14, 0.6, 0.0, 0.0, 0.29, 0.02, 0.07, 0.06, 0.42, 2.08, 0.04, 0.0, 0.63, 1.33, 0.23, 0.19, 0.18, 0.2, 0.34, 0.0], "other_optical_frequencies_cm-1": [45, 69, 92, 133, 165], "highest_polar_longitudinal_frequency_cm-1": 220}, "structure": {"cell": {"a": 4.746, "b": 18.498, "c": 7.447}, "sites": [["Ba", "4a", 0, 0.2022, 0], ["Ca", "4a", 0, 0.014, 0.284], ["Zn", "4a", 0, 0.4122, 0.1273], ["Bi", "4a", 0, 0.1582, 0.5231], ["Bi", "4a", 0, 0.4384, 0.5095]], "relaxed_in": "r²SCAN+rVV10", "starting_structure": "a calculated one from the Open Quantum Materials Database"}, "ground_state": {"method": "r²SCAN+rVV10", "program": "dft", "energy_above_hull_meV_per_atom": 0, "magnetic_order": "none"}, "notes_on_the_results": {"notes": ["The least direct gap is only 0.41 eV in r²SCAN+rVV10, whose gaps are usually too narrow, and spin–orbit coupling is left out, so the electronic permittivity and the figures that follow from it may be far off.", "Of the 7.43 that the ions add to the mean permittivity, 2.08 comes from the vibration at 98 cm⁻¹ (kinetic energy 70% Ba and 29% Bi), 1.33 from that at 136 cm⁻¹ (67% Zn and 26% Bi) and 0.63 from that at 123 cm⁻¹ (43% Zn, 42% Ca and 13% Bi). The lowest vibration that adds 0.1 or more is at 44 cm⁻¹ (52% Ba, 34% Bi and 13% Zn), and adds 0.54. The polar vibrations' mean frequency, weighted by what each adds and taken over inverse squares, is 85 cm⁻¹.", "The lowest optical vibration's kinetic energy is 52% Ba, 34% Bi and 13% Zn, and the highest one's 96% Ca.", "Spin–orbit coupling closes the gap in r²SCAN+rVV10, so these values, which leave it out, may be far off.", "The remaining notes are on the crystal's structure and ground state.", "Spin–orbit coupling takes the ground state's density of states at the Fermi level from 0.00 to 0.03 per eV per atom."]}, "run_times": {"this_property": ["r²SCAN+rVV10 finite-difference Γ-point phonons with their ground state (10 atoms, 144 k-points): 6.3 min on 16 vCPUs (Intel Xeon).", "r²SCAN DFPT permittivity and Born charges with their ground state (10 atoms, 144 k-points, 432-point k-mesh for the density and further k-points of its own for the field's response): 68 s on 16 vCPUs (AMD EPYC).", "Together these used 2.0 vCPU-hours."]}}